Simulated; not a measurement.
{"formula": "NH4In(HPO3)2", "space_group": "P6_3mc", "property": "large polarons", "method": {"name": "r²SCAN+rVV10, by Fröhlich's model and Feynman's solution of it, from the band masses, the Born charges and the vibrations at Γ, with the response to a field in r²SCAN", "program": "dft", "known_error": "In our tests on six simple semiconductors and halides, the electrons' coupling lay within 20% of the value that follows from measurements in five (listed by Devreese, arXiv:cond-mat/0004497) and was half of it in CuCl (whose measured phonon we took from memory), and holes, edges of d or f bands and compounds of Pb, Bi or Po weren't tested."}, "notes": ["The remaining notes are on the crystal's structure and ground state.", "The gap in r²SCAN+rVV10 is typically 20 to 30% too narrow, by our tests."], "structure": {"cell": {"a": 5.456, "c": 13.004}, "sites": [["N", "2b", "1/3", "2/3", 0], ["H", "2a", 0, 0, 0.2439], ["H", "2b", "1/3", "2/3", 0.4384], ["H", "2b", "1/3", "2/3", 0.9214], ["H", "6c", 0.4354, 0.5646, 0.0266], ["In", "2b", "1/3", "2/3", 0.7013], ["P", "2a", 0, 0, 0.1364], ["P", "2b", "1/3", "2/3", 0.3307], ["O", "6c", 0.1542, 0.8458, 0.5996], ["O", "6c", 0.4886, 0.5114, 0.2998]], "relaxed_in": "r²SCAN+rVV10", "starting_structure": "a measured one from the Crystallography Open Database"}, "values": {"electron_frohlich_coupling": null, "electron_polaron_binding_meV": null, "electron_polaron_mass_m_e": null, "hole_frohlich_coupling": null, "hole_polaron_binding_meV": null, "hole_polaron_mass_m_e": null, "mean_longitudinal_polar_phonon_meV": null}, "ground_state": {"method": "r²SCAN+rVV10", "program": "dft", "energy_above_hull_meV_per_atom": 12, "magnetic_order": "none"}, "notes_on_the_results": {"notes": ["A vibration at Γ is imaginary, at 339i cm⁻¹, so the crystal would distort. That vibration's kinetic energy is 94% H. The model can't be solved with that vibration. ε∞, which doesn't depend on the vibrations, is 2.57."]}, "run_times": {"this_property": ["r²SCAN+rVV10 finite-difference Γ-point phonons with their ground state (32 atoms, 50 k-points): 2.0 min on 16 vCPUs (AMD EPYC).", "r²SCAN DFPT permittivity and Born charges with their ground state (32 atoms, 50 k-points, further k-points of its own for the field's response): 19 s on 16 vCPUs (AMD EPYC).", "r²SCAN+rVV10 single point with band energies (32 atoms, 50 k-points, bands at 42 k-points): 16 s on 16 vCPUs (AMD EPYC).", "Together these used 41 vCPU-minutes."]}}